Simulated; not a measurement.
{"formula": "UO3", "space_group": "Pm-3m", "property": "phonon spectrum", "method": {"name": "harmonic phonons by finite displacements in r²SCAN", "program": "Our DFT code for the forces and phonopy 4.13 for the interpolation, with our own scripts for the force constants and sums", "known_error": "In our tests of r²SCAN, 11 of 136 crystals with a measured structure had an imaginary mode, and in 7 crystals whose lowest mode was at 20i to 73i cm⁻¹, VASP's lay within 9 cm⁻¹ of it."}, "notes": ["The force constants are from frozen waves at 14 distinct wavevectors, on a superlattice that is at least 23 Å across.", "The LO–TO splitting is from Born charges and ε∞ found by perturbation theory in our DFT code with r²SCAN.", "The optical frequencies at Γ are without the shift of the longitudinal modes.", "The zone's boundary is listed only where a wave doubles the cell.", "The dispersion's lines are in the reciprocal axes of the conventional cell, and run from Γ up to the wave that doubles the primitive cell. A point with * is interpolated, which is least sure for the lowest branches, and can make a real mode imaginary. At ζ = 0 the longitudinal modes have their shift for that direction.", "A negative frequency is an imaginary one.", "The vibrations are calculated without spin–orbit coupling, which can shift them with such heavy atoms.", "The remaining notes are on the crystal's structure and ground state.", "A real form can lie above another if it is made at high pressure or temperature. DFT can also misrank two forms, as r²SCAN puts rutile above anatase, and hcp Co above bcc.", "Where empty 5f levels set the gap, that in r²SCAN can be far narrower than a hybrid functional's, and we haven't tested it against measurement.", "With spin–orbit coupling a gap in r²SCAN is usually too narrow, so it needn't be nearer the real one than the gap without."], "caution": "Some of these results are doubtful; see the notes after them.", "values": {"has_imaginary_modes": true, "most_imaginary_frequency_cm-1": -298, "most_imaginary_at": "R", "highest_frequency_cm-1": 861, "optical_frequencies_at_gamma_cm-1": [196, 196, 196, 235, 235, 235, 440, 440, 440], "highest_longitudinal_frequency_at_gamma_cm-1": 798, "frequencies_at_zone_boundary_cm-1": {"R": [-298, -298, 19, 19, 19, 241, 241, 241, 308, 308, 308, 861], "M": [-276, -6, 83, 190, 190, 207, 207, 283, 283, 317, 447, 820], "X": [53, 53, 179, 211, 211, 213, 218, 218, 320, 443, 443, 768]}, "dispersion_cm-1": {"(ζ, 0, 0)": {"ζ = 0": [0, 0, 0, 196, 196, 196, 235, 235, 257, 440, 440, 798], "ζ = 1/8*": [20, 20, 76, 197, 197, 199, 234, 234, 264, 438, 438, 794], "ζ = 1/4": [37, 37, 136, 201, 201, 205, 230, 230, 284, 441, 441, 784], "ζ = 3/8*": [49, 49, 169, 206, 206, 211, 223, 223, 308, 445, 445, 773], "ζ = 1/2": [53, 53, 179, 211, 211, 213, 218, 218, 320, 443, 443, 768]}, "(ζ, ζ, 0)": {"ζ = 0": [0, 0, 0, 196, 196, 196, 235, 235, 257, 440, 440, 798], "ζ = 1/8*": [28, 72, 84, 189, 198, 208, 233, 235, 269, 408, 437, 801], "ζ = 1/4": [54, 110, 148, 167, 203, 224, 234, 244, 289, 296, 443, 808], "ζ = 3/8*": [-167, 74, 82, 181, 184, 206, 213, 266, 273, 314, 446, 817], "ζ = 1/2": [-276, -6, 83, 190, 190, 207, 207, 283, 283, 317, 447, 820]}, "(ζ, ζ, ζ)": {"ζ = 0": [0, 0, 0, 196, 196, 196, 235, 235, 257, 440, 440, 798], "ζ = 1/8": [74, 74, 91, 183, 203, 203, 238, 238, 273, 404, 404, 808], "ζ = 1/4": [109, 109, 143, 166, 199, 199, 265, 265, 284, 284, 299, 831], "ζ = 3/8": [-189, -189, 80, 85, 85, 219, 225, 225, 298, 298, 309, 852], "ζ = 1/2": [-298, -298, 19, 19, 19, 241, 241, 241, 308, 308, 308, 861]}}, "density_of_states": {"bin_width_cm-1": 50, "percent_of_modes": [2, 10, 12, 12, 23, 13, 9, 3, 5, 0, 0, 0, 0, 0, 0, 2, 6, 0], "percent_imaginary": 3.6}, "mean_frequency_cm-1": null, "zero_point_energy_meV_per_atom": null, "vibrational_entropy_J_per_K_mol_atoms": null, "isochoric_heat_capacity_J_per_K_mol_atoms": null}, "structure": {"cell": {"a": 4.14}, "sites": [["U", "1a", 0, 0, 0], ["O", "3d", 0.5, 0, 0]], "relaxed_in": "r²SCAN", "starting_structure": "a measured one from the Crystallography Open Database"}, "ground_state": {"method": "r²SCAN", "program": "our DFT code", "energy_above_hull_meV_per_atom": 19, "magnetic_order": "none"}, "notes_on_the_results": {"notes": ["There are imaginary modes at 5 of the 14 wavevectors that were calculated. The lowest calculated mode is 298i cm⁻¹ at R. It has 100% of its kinetic energy on O. O moves furthest. So the crystal would distort at 0 K.", "The sums over the modes don't count as values, since they need every mode to be real. With every imaginary mode, which is 3.6% of all, taken as a real one of the same size, the sums over the zone give a mean frequency of 265 cm⁻¹, a zero-point energy of 49.4 meV per atom, and at 298 K an entropy of 26.3 and a heat capacity of 21.3 J/(K·mol of atoms). The lowest gap in the spectrum runs from 447 to 768 cm⁻¹.", "The remaining notes are on the crystal's structure and ground state.", "The crystal lies 19 meV per atom above another structure of this formula, one from our own calculations in space group I4/mmm."]}, "run_times": {"this_property": ["Our DFT code, r²SCAN single point, 8 runs: from 6 s (4 atoms, 8×8×8 k-mesh) to 32 s (8 atoms, 256 k-points) on 4 vCPUs (AMD EPYC), summing to 2.9 min.", "Our DFT code, r²SCAN single point, 25 runs: from 15 s (16 atoms, 128 k-points) to 54 s (32 atoms, 64 k-points) on 16 vCPUs, summing to 12 min.", "Our DFT code, r²SCAN DFPT permittivity and Born charges with their ground state (4 atoms, 256 k-points, 256-point k-mesh for the field's response in a reduced basis, 800-point k-mesh for the sum of the electric susceptibility): 34 s on 4 vCPUs (AMD EPYC).", "phonopy, phonon spectrum and thermal properties from given force constants (4 atoms): 2 s on 4 vCPUs (Intel Xeon).", "phonopy, phonon density of states from given force constants (4 atoms): 4 s on 4 vCPUs (Intel Xeon).", "phonopy, phonon dispersion from given force constants (4 atoms): 2 s on 4 vCPUs (Intel Xeon).", "Together these used 3.3 vCPU-hours."]}}